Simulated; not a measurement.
{"formula": "Ba6PdAg2Au", "space_group": "P2_1/c", "property": "Mössbauer parameters", "of": {"nucleus": "197Au"}, "method": {"name": "r²SCAN", "program": "dft", "known_error": "Those of linear gold(I) were 11 to 38% too small, and those of square-planar gold(III) up to 1.9 mm/s off, most of all where the measured one is near zero."}, "notes": ["Spin–orbit coupling is left out, which can move the gradients at and beside Au. In our tests it moved some heavy elements' by next to nothing, and Bi's in Bi₂Se₃ by over half.", "The line was fitted to shifts from −1.47 to +2.45 mm/s, so one outside that range may be further off."], "structure": {"cell": {"a": 8.035, "b": 8.835, "c": 14.289, "beta": 123.45}, "sites": [["Ba", "4e", 0.1007, 0.0424, 0.2456], ["Ba", "4e", 0.2393, 0.6861, 0.0694], ["Ba", "4e", 0.387, 0.1764, 0.0678], ["Pd", "2a", 0, 0, 0], ["Ag", "4e", 0.3035, 0.1095, 0.7538], ["Au", "2d", 0.5, 0, 0.5]], "relaxed_in": "r²SCAN", "starting_structure": "a calculated one from the Alexandria database"}, "values": {"sites": {"Au": {"isomer_shift_mm_per_s": null, "quadrupole_splitting_mm_per_s": 0.76, "Vzz_1e21_V_per_m2": 6.95, "asymmetry": 0.41, "Vzz_axis": "towards a neighbouring Ba"}}}, "ground_state": {"method": "r²SCAN", "program": "dft", "energy_above_hull_meV_per_atom": 28, "magnetic_order": "none"}, "notes_on_the_results": {"notes": ["The parameters are for atoms at rest. Velocities are for the γ ray of 77.3 keV. The splitting has the sign of eQVzz, for the ground level's tabulated quadrupole moment Q of +547 mb (Stone, IAEA, INDC(NDS)-0833, 2021).", "At Au the isomer shift comes out as +9.01 mm/s.", "By Löwdin's projections in the DFT code, Au's d orbitals hold 9.70 electrons, and dxy + dx²−y² − (dxz + dyz)/2 − dz² is +0.01, with z along the axis of Vzz. These counts move charge from anions to cations, so they compare only between sites with like neighbours, and to about 0.03 electron. A positive imbalance makes Vzz more positive, but uneven p orbitals, which aren't counted, often outweigh it.", "The isomer shift is against a source in Pt, from the density at the nucleus by a straight line that is fitted to the measured shifts of 12 sites. It misses those by nearly a fifth of their range, so the shift isn't given as a value."]}, "run_times": {"this_property": ["r²SCAN single point with electric field gradients (20 atoms, 252 k-points): 66 s on 16 vCPUs (Intel Xeon).", "r²SCAN single point with electric field gradients on a coarser k-mesh as a check (20 atoms, 120 k-points): 1.9 min on 4 vCPUs (Intel Xeon).", "r²SCAN single point (20 atoms, 120 k-points): 41 s on 16 vCPUs (AMD EPYC).", "Together these used 36 vCPU-minutes."]}}